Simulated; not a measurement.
{"formula": "SrCuScSe3", "space_group": "Pnma", "property": "effective masses", "method": {"name": "r²SCAN without spin–orbit coupling or phonons, as the bare bands' conductivity masses, averaged over each edge's carriers at 300 K", "program": "The DFT code and BoltzTraP2 26.3.1"}, "notes": ["A carrier's mass is the harmonic mean over directions.", "The distance to the next band is the least at one k-point, among the states within 0.1 eV of the edge.", "The remaining notes are on the crystal's structure and ground state.", "r²SCAN puts Cu's and Ag's filled d levels too high, so such a compound's gap is typically 0.6 to 1.1 eV too narrow, and can close."], "caution": "Some of these results are doubtful; see the notes after them.", "values": {"electron_mass_mₑ": 0.82, "electron_masses_by_direction_mₑ": {"along b": 0.39, "along a": 1.2, "along c": 4.3}, "electron_density_of_states_mass_mₑ": 1.2, "effective_density_of_conduction_states_at_300_K_per_cm3": 3.1e+19, "conduction_bottom_at": "Γ", "distance_to_the_next_conduction_band_eV": 0.0, "hole_mass_mₑ": 0.8, "hole_masses_by_direction_mₑ": {"along b": 0.34, "along c": 1.8, "along a": 3.5}, "hole_density_of_states_mass_mₑ": 1.1, "effective_density_of_valence_states_at_300_K_per_cm3": 2.9e+19, "valence_top_at": "Γ", "distance_to_the_next_valence_band_eV": 0.0}, "structure": {"cell": {"a": 13.565, "b": 3.975, "c": 10.371}, "sites": [["Sr", "4c", 0.2269, 0.25, 0.0406], ["Cu", "4c", 0.4929, 0.25, 0.5863], ["Sc", "4c", 0.015, 0.25, 0.3314], ["Se", "4c", 0.1012, 0.25, 0.5673], ["Se", "4c", 0.3619, 0.25, 0.7504], ["Se", "4c", 0.3997, 0.25, 0.3777]], "relaxed_in": "r²SCAN", "starting_structure": "a calculated one from the Open Quantum Materials Database"}, "ground_state": {"method": "r²SCAN", "program": "dft", "energy_above_hull_meV_per_atom": 6, "magnetic_order": "none"}, "notes_on_the_results": {"notes": ["The gap of these bands, 0.82 eV, is well under HSE06's with spin–orbit coupling, 1.44, so their edges may be other states than the real ones, or have other shapes.", "The remaining notes are on the crystal's structure and ground state.", "The crystal lies 6 meV per atom above another structure of this formula, one from OQMD in space group Cmcm."], "on_the_method": {"known_error": "These bands' gap is far from HSE06's, which our tests don't cover, and a light band's mass can then be off by a factor of two or more."}}, "run_times": {"this_property": ["r²SCAN single point with band energies, 6 runs (24 atoms, 48 k-points): from 15 s (bands at 28 k-points) to 2.8 min (bands at 320 k-points) on 16 vCPUs (Intel Xeon), summing to 7.8 min.", "BoltzTraP2, band interpolation and Boltzmann transport (24 atoms, 8 bands, 434 irreducible k-points): 6 s on 4 vCPUs (AMD EPYC).", "Together these used 2.1 vCPU-hours."]}}